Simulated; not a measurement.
{"formula": "BaIrTeO6", "space_group": "P312", "property": "effective masses", "method": {"name": "r²SCAN without spin–orbit coupling or phonons, as the bare bands' conductivity masses, averaged over each edge's carriers at 300 K", "program": "The DFT code and BoltzTraP2 26.3.1", "known_error": "We have no test on magnets or on bands as narrow as its electrons' and holes', whose masses depend strongly on the functional, and whose real carriers often hop as small polarons."}, "notes": ["A carrier's mass is the harmonic mean over directions.", "The distance to the next band is the least at one k-point, among the states within 0.1 eV of the edge.", "The masses are averaged over magnetic domains.", "A density-of-states mass is that of one band with both spins which would hold as many carriers.", "Spin–orbit coupling on its heavy atoms can change the masses markedly.", "The moments are held in their order, which a real crystal may have lost at 300 K. Another order, even of nearly the same energy, can halve or double a heavy mass.", "The remaining notes are on the crystal's structure and ground state.", "The magnetic orders were compared without spin–orbit coupling, which is strong on Ir, and can change which is lowest.", "r²SCAN can choose the wrong magnetic order, or give one to a crystal that really has none."], "caution": "Some of these results are doubtful; see the notes after them.", "values": {"electron_mass_mₑ": 8.7, "electron_masses_by_direction_mₑ": {"in the ab plane": 6.3, "along c": 36}, "electron_density_of_states_mass_mₑ": 6.7, "effective_density_of_conduction_states_at_300_K_per_cm3": 4.4e+20, "distance_to_the_next_conduction_band_of_its_spin_eV": 0.01, "distance_to_the_conduction_bottom_of_the_other_spin_eV": 1.77, "hole_mass_mₑ": 6.2, "hole_masses_by_direction_mₑ": {"in the ab plane": 5.1, "along c": 10}, "hole_density_of_states_mass_mₑ": 5.1, "effective_density_of_valence_states_at_300_K_per_cm3": 2.9e+20, "distance_to_the_next_valence_band_of_its_spin_eV": 0.0, "distance_to_the_valence_top_of_the_other_spin_eV": 0.22}, "structure": {"cell": {"a": 5.282, "c": 5.788}, "sites": [["Ba", "1a", 0, 0, 0], ["Ir", "1d", "1/3", "2/3", 0.5], ["Te", "1f", "2/3", "1/3", 0.5], ["O", "6l", 0.3815, 0.0069, 0.6884]], "relaxed_in": "r²SCAN", "starting_structure": "a calculated one from the Alexandria database"}, "ground_state": {"method": "r²SCAN", "program": "dft", "energy_above_hull_meV_per_atom": 25, "magnetic_order": "ferromagnetic", "kind_of_order_is_decided_in_this_method": false}, "notes_on_the_results": {"notes": ["The gap of these bands, 0.47 eV, is well under HSE06's, 1.78, but HSE06 can overstate the gaps of such compounds, so either may be the nearer.", "The real crystal may be a metal, without these band edges.", "The magnetic cell is twice as large as the crystal's primitive cell. That folds the bands, so the next band can be the same one, brought from another wavevector.", "The remaining notes are on the crystal's structure and ground state.", "The magnetic order is undecided, since an order that lay near or below parallel spins in rougher runs has no final run on this structure.", "A distortion to a lower symmetry strains the crystal by up to 0.9% and shifts atoms by up to 0.07 Å, which is averaged out in the structure that is given.", "Without a U, the gap in r²SCAN of a compound with moments on an open d shell can be several times too narrow."]}, "run_times": {"this_property": ["r²SCAN single point with band energies, 6 runs (18 atoms, 147 k-points, spin-polarised): from 32 s (bands at 37 k-points) to 1.9 min (bands at 320 k-points) on 16 vCPUs (AMD EPYC), summing to 6.8 min.", "BoltzTraP2, band interpolation and Boltzmann transport (18 atoms, 9 bands, 344 irreducible k-points): 7 s on 4 vCPUs (AMD EPYC).", "Together these used 1.8 vCPU-hours."]}}